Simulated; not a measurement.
{"formula": "Ag3RuF8", "space_group": "C222", "property": "band gap", "method": {"name": "HSE06, without phonons or spin–orbit coupling", "program": "dft", "known_error": "In our one test on a magnet of a 4d or 5d metal HSE06's gap was about 2 eV wider than the measured one, and in 44 magnetic insulators of 3d metals it missed by 0.7 eV on average."}, "notes": ["Whether the gap is direct is judged in the zone of the magnetic cell, which is twice as large as the crystal's primitive cell and folds its bands.", "The remaining notes are on the crystal's structure and ground state.", "Without a U, r²SCAN can turn an insulating oxide or halide with moments into a metal.", "r²SCAN can give a metal moments that are too large, or that the real one lacks, and can choose the wrong order."], "caution": "The crystal's structure or ground state is in some doubt; see the notes after the results.", "structure": {"cell": {"a": 5.62, "b": 10.863, "c": 7.105}, "sites": [["Ag", "2a", 0, 0, 0], ["Ag", "4k", 0.25, 0.25, 0.7648], ["Ru", "2d", 0, 0, 0.5], ["F", "4g", 0, 0.1938, 0], ["F", "4h", 0, 0.1752, 0.5], ["F", "8l", 0.2317, 0.0069, 0.6939]], "relaxed_in": "r²SCAN", "starting_structure": "a calculated one from the Alexandria database"}, "values": {"band_gap_eV": 0.17, "gap_type": "indirect", "least_direct_gap_eV": 0.21}, "ground_state": {"method": "r²SCAN", "program": "dft", "energy_above_hull_meV_per_atom": 80, "band_gap_eV": 0.0, "magnetic_order": "antiferromagnetic"}, "notes_on_the_results": {"notes": ["The remaining notes are on the crystal's structure and ground state.", "The ground state leaves out spin–orbit coupling, which is strong on Ru, and can change or remove the moments, and with them the order and any gap."]}, "run_times": {"this_property": ["HSE06 single point with band energies, 2 runs (24 atoms, 54 k-points, spin-polarised): 2.6 min (bands at 5 k-points) and 2.7 min (bands at 6 k-points) on 32 vCPUs (AMD EPYC).", "PBEsol+U single point, 6 runs (24 atoms, 8 k-points, spin-polarised): 18 to 38 s each on 4 vCPUs (AMD EPYC), summing to 2.5 min.", "PBEsol+U search for the lowest filling of the orbitals (24 atoms, 8 k-points, spin-polarised, light settings): 3.2 min on 4 vCPUs (AMD EPYC).", "HSE06 single point with band energies (24 atoms, 54 k-points, bands at 6 k-points, spin-polarised): 15 min on 32 vCPUs (AMD EPYC).", "Together these used 11 vCPU-hours."]}}